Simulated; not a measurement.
{"series": "Quadrupole couplings: oxygen vacancies in amorphous In₂O₃", "what_changes": "the site", "about": "These values are gathered from the members' own records, and the series may have further members that aren't given here. A pair of members is compared in the methods that have both. The methods disagree on it if two put it in opposite orders, each by more than any stated margin, and it's otherwise too close to tell if one is within that margin. Signs are counted likewise. A percentage is null where the mean size is within the margin. Agreement between methods doesn't show that they're right.", "quantities": [{"quantity": "the size of ¹¹⁵In's C_Q at a metal with a share of the trapped electrons at charge 0, in MHz", "methods_and_checks": ["Plane-wave PAW DFT in VASP 6.6.1, with the potentials In_d, Ga_d_GW, Zn, O and H, at 450 eV, in a periodic amorphous cell of about 72 metal atoms, made self-consistent at the one k-point (¼, ¼, ¼). Each run begins with a rough one in PBEsol, which in a charged cell gives a BRMIX warning, as it starts from neutral atoms. Every run is a single point at a structure that r²SCAN relaxed in our DFT code, in a cell that a learned potential had quenched. A defect's structure is a minimum from a search about one site. It needn't be the lowest there, nor its charge the stable one. The cell has one defect for about 100 O, and a uniform background cancels any charge. Its O are matched to the perfect film's by the least movement, which also names any vacant site, and a distance from the defect is from the nearest of that site and its H. r²SCAN and LAK are meta-GGAs, and HSE06 is a screened hybrid. A quadrupole coupling, as NMR sees it, is C_Q = eQV_zz/h, where V_zz is the largest principal value in size of the electric field gradient at the nucleus, with the atoms at rest and no spin. η is that tensor's asymmetry, from 0 to 1, and near 1 the sign of C_Q means little. The cores are frozen, so their polarisation is left out. The atoms described are any H, any hydroxyl's O, the nearest metal to any H on metal and, where electrons are trapped, the nearby metal or pair of metals whose spheres gain most s electrons in r²SCAN. Beside an H, those must also match the metals that hold the electrons in our DFT code. If that leaves no O or no metal, the most changed one is added, which is that within 4 Å whose 1s level the defect moves most, up or down. In, Ga and Zn count as bonded to O within 2.65, 2.35 and 2.5 Å, and to H within 2.45, 2.2 and 2.25, and H to O within 1.3. Against PySCF's r²SCAN with all electrons in 11 small molecules, the gradients at In, Ga and Zn were on average 10 to 12% too small with the usual potentials, and 2 to 4% with semicore ones, which free the next s and p shells. With either they were about 4% too small at O, and 3% too large at H. In four cells of amorphous InGaZnO₄, semicore potentials raised In's by 10%, Ga's by 9% and Zn's by 4%. No value here is corrected for that. In five defects' cells with the usual potentials, a cutoff of 600 eV or four k-points moved an element's in r²SCAN by under 1% on average. No larger cell was tried, and no second code has repeated a film. Against seven measured couplings of Zn, Ga and O in crystalline oxides and hydroxides, r²SCAN's median miss was 20%, which misses our bar of 15%, LAK's 20% and HSE06's 18%. r²SCAN's were 20 to 26% too small at three Ga, 43% at the one Zn, and up to 17% too large at three O. With semicore potentials, which we tried afterwards, its median miss was 18%. We found none at In or H, or in a film."], "members": [{"LAK": 257.0, "HSE06": 266.0}, {"note": "Its form is shallow in r²SCAN, and may ionise in a larger cell. Its form relaxes to another structure in HSE06."}, {"note": "Its form is shallow in r²SCAN, and may ionise in a larger cell. Its form relaxes to another structure in HSE06."}, {"member": "cell 2, site 152, In 3 (4 O)", "note": "Its form is shallow in r²SCAN, and may ionise in a larger cell.", "r²SCAN": 294.0, "LAK": 298.0, "HSE06": 317.0}, {"member": "cell 2, site 152, In 55 (3 O)", "note": "Its form is shallow in r²SCAN, and may ionise in a larger cell.", "LAK": 226.0}, {"member": "cell 2, site 161, In 43 (3 O)", "note": "Its form is shallow in r²SCAN, and may ionise in a larger cell.", "r²SCAN": 226.0, "HSE06": 246.0}, {"member": "cell 2, site 78, In 28 (4 O)", "note": "Its form is shallow in r²SCAN, and may ionise in a larger cell.", "r²SCAN": 158.0}, {"member": "cell 3, site 100, In 51 (4 O)", "note": "Its form is shallow in r²SCAN, and may ionise in a larger cell.", "r²SCAN": 155.0, "LAK": 142.0, "HSE06": 156.0}, {"member": "cell 3, site 100, In 54 (4 O)", "note": "Its form is shallow in r²SCAN, and may ionise in a larger cell.", "LAK": 156.0, "HSE06": 160.0}, {"member": "cell 3, site 165, In 43 (4 O)", "note": "Its form is shallow in r²SCAN, and may ionise in a larger cell. Its form leaves a lasting rearrangement of the film. Its form relaxes to another structure in HSE06.", "r²SCAN": 190.0, "LAK": 170.0, "HSE06": 192.0}, {"member": "cell 3, site 75, In 6 (3 O)", "note": "Its form is shallow in r²SCAN, and may ionise in a larger cell. Its form leaves a lasting rearrangement of the film.", "r²SCAN": 209.0, "LAK": 220.0, "HSE06": 223.0}, {"member": "cell 4, site 104, In 25 (5 O)", "note": "Its form is shallow in r²SCAN, and may ionise in a larger cell.", "r²SCAN": 162.0, "LAK": 152.0, "HSE06": 160.0}, {"member": "cell 4, site 104, In 48 (4 O)", "note": "Its form is shallow in r²SCAN, and may ionise in a larger cell.", "r²SCAN": 77.0, "LAK": 81.0, "HSE06": 86.0}, {"member": "cell 5, site 125, In 39 (5 O)", "note": "Its form is shallow in r²SCAN, and may ionise in a larger cell."}, {"member": "cell 5, site 125, In 61 (4 O)", "note": "Its form is shallow in r²SCAN, and may ionise in a larger cell.", "r²SCAN": 209.0, "LAK": 197.0, "HSE06": 215.0}, {"note": "Its form relaxes to another structure in HSE06."}, {"note": "Its form relaxes to another structure in HSE06."}, {"member": "cell 6, site 162, In 18 (5 O)", "note": "Its form is shallow in r²SCAN, and may ionise in a larger cell. Its form relaxes to another structure in HSE06.", "HSE06": 155.0}, {"member": "cell 6, site 162, In 53 (4 O)", "note": "Its form is shallow in r²SCAN, and may ionise in a larger cell. Its form relaxes to another structure in HSE06.", "r²SCAN": 264.0, "LAK": 280.0, "HSE06": 287.0}, {"member": "cell 6, site 176, In 60 (4 O)", "note": "Its form is shallow in r²SCAN, and may ionise in a larger cell. Its form relaxes to another structure in HSE06.", "r²SCAN": 345.0, "LAK": 349.0, "HSE06": 366.0}, {"member": "cell 6, site 78, In 58 (4 O)"}, {"member": "cell 6, site 78, In 64 (4 O)"}, {"member": "cell 7, site 129, In 11 (4 O)", "note": "Its form is shallow in r²SCAN, and may ionise in a larger cell.", "r²SCAN": 252.0, "LAK": 270.0, "HSE06": 274.0}, {"member": "cell 7, site 129, In 55 (5 O)", "note": "Its form is shallow in r²SCAN, and may ionise in a larger cell.", "r²SCAN": 177.0, "LAK": 170.0, "HSE06": 181.0}, {"member": "cell 7, site 157, In 24 (4 O)", "note": "Its form is shallow in r²SCAN, and may ionise in a larger cell. Its form leaves a lasting rearrangement of the film.", "r²SCAN": 446.0, "LAK": 456.0, "HSE06": 476.0}, {"member": "cell 7, site 78, In 3 (4 O)", "note": "Its form is shallow in r²SCAN, and may ionise in a larger cell. Its form leaves a lasting rearrangement of the film.", "r²SCAN": 179.0, "LAK": 181.0, "HSE06": 188.0}, {"member": "cell 7, site 78, In 68 (4 O)", "note": "Its form is shallow in r²SCAN, and may ionise in a larger cell. Its form leaves a lasting rearrangement of the film.", "r²SCAN": 224.0, "HSE06": 236.0}, {"member": "cell 7, site 91, In 37 (5 O)", "note": "Its form is shallow in r²SCAN, and may ionise in a larger cell.", "r²SCAN": 155.0, "LAK": 145.0, "HSE06": 160.0}, {"member": "cell 7, site 91, In 9 (5 O)", "note": "Its form is shallow in r²SCAN, and may ionise in a larger cell.", "r²SCAN": 69.0, "HSE06": 74.0}]}, {"quantity": "the size of ¹¹⁵In's C_Q at the most changed metal within 4 Å at charge +2, in MHz", "methods_and_checks": ["Plane-wave PAW DFT in VASP 6.6.1, with the potentials In_d, Ga_d_GW, Zn, O and H, at 450 eV, in a periodic amorphous cell of about 72 metal atoms, made self-consistent at the one k-point (¼, ¼, ¼). Each run begins with a rough one in PBEsol, which in a charged cell gives a BRMIX warning, as it starts from neutral atoms. Every run is a single point at a structure that r²SCAN relaxed in our DFT code, in a cell that a learned potential had quenched. A defect's structure is a minimum from a search about one site. It needn't be the lowest there, nor its charge the stable one. The cell has one defect for about 100 O, and a uniform background cancels any charge. Its O are matched to the perfect film's by the least movement, which also names any vacant site, and a distance from the defect is from the nearest of that site and its H. r²SCAN and LAK are meta-GGAs, and HSE06 is a screened hybrid. A quadrupole coupling, as NMR sees it, is C_Q = eQV_zz/h, where V_zz is the largest principal value in size of the electric field gradient at the nucleus, with the atoms at rest and no spin. η is that tensor's asymmetry, from 0 to 1, and near 1 the sign of C_Q means little. The cores are frozen, so their polarisation is left out. The atoms described are any H, any hydroxyl's O, the nearest metal to any H on metal and, where electrons are trapped, the nearby metal or pair of metals whose spheres gain most s electrons in r²SCAN. Beside an H, those must also match the metals that hold the electrons in our DFT code. If that leaves no O or no metal, the most changed one is added, which is that within 4 Å whose 1s level the defect moves most, up or down. In, Ga and Zn count as bonded to O within 2.65, 2.35 and 2.5 Å, and to H within 2.45, 2.2 and 2.25, and H to O within 1.3. Against PySCF's r²SCAN with all electrons in 11 small molecules, the gradients at In, Ga and Zn were on average 10 to 12% too small with the usual potentials, and 2 to 4% with semicore ones, which free the next s and p shells. With either they were about 4% too small at O, and 3% too large at H. In four cells of amorphous InGaZnO₄, semicore potentials raised In's by 10%, Ga's by 9% and Zn's by 4%. No value here is corrected for that. In five defects' cells with the usual potentials, a cutoff of 600 eV or four k-points moved an element's in r²SCAN by under 1% on average. No larger cell was tried, and no second code has repeated a film. Against seven measured couplings of Zn, Ga and O in crystalline oxides and hydroxides, r²SCAN's median miss was 20%, which misses our bar of 15%, LAK's 20% and HSE06's 18%. r²SCAN's were 20 to 26% too small at three Ga, 43% at the one Zn, and up to 17% too large at three O. With semicore potentials, which we tried afterwards, its median miss was 18%. We found none at In or H, or in a film."], "members": [{"note": "Its form leaves a lasting rearrangement of the film."}, {"r²SCAN": 319.0, "LAK": 316.0, "HSE06": 338.0}, {"member": "cell 1, site 163, In 68 (5 O)", "note": "Its form leaves a lasting rearrangement of the film.", "r²SCAN": 186.0, "LAK": 184.0}, {"member": "cell 1, site 90, In 46 (5 O)", "note": "Its form leaves a lasting rearrangement of the film.", "r²SCAN": 193.0, "LAK": 190.0, "HSE06": 204.0}, {"note": "Its form leaves a lasting rearrangement of the film.", "LAK": 185.0, "HSE06": 206.0}, {"member": "cell 2, site 152, In 3 (5 O)", "r²SCAN": 352.0, "LAK": 349.0, "HSE06": 377.0}, {"member": "cell 2, site 161, In 10 (4 O)", "r²SCAN": 298.0, "LAK": 293.0, "HSE06": 319.0}, {"member": "cell 2, site 78, In 23 (5 O)", "r²SCAN": 262.0, "LAK": 261.0, "HSE06": 278.0}, {"member": "cell 3, site 100, In 51 (5 O)", "r²SCAN": 282.0, "LAK": 280.0, "HSE06": 301.0}, {"member": "cell 3, site 153, In 35 (5 O)", "LAK": 200.0, "HSE06": 217.0}, {"member": "cell 3, site 165, In 71 (5 O)", "note": "Its form leaves a lasting rearrangement of the film.", "r²SCAN": 281.0, "LAK": 277.0, "HSE06": 299.0}, {"member": "cell 3, site 75, In 50 (4 O)", "note": "Its form leaves a lasting rearrangement of the film.", "r²SCAN": 167.0, "LAK": 165.0, "HSE06": 175.0}, {"member": "cell 4, site 104, In 42 (5 O)", "r²SCAN": 218.0, "LAK": 214.0, "HSE06": 235.0}, {"note": "Its form leaves a lasting rearrangement of the film. Its form relaxes to another structure in HSE06."}, {"LAK": 376.0, "HSE06": 399.0}, {"note": "Its form lies over another that a wider search found at its site.", "r²SCAN": 234.0, "LAK": 231.0, "HSE06": 247.0}, {"member": "cell 5, site 125, In 0 (5 O)", "note": "Its form lies over another that a wider search found at its site.", "r²SCAN": 305.0, "LAK": 301.0, "HSE06": 324.0}, {"member": "cell 5, site 125, from a later search, In 8 (5 O)", "r²SCAN": 147.0, "LAK": 145.0, "HSE06": 155.0}, {"member": "cell 5, site 128, In 44 (4 O)", "r²SCAN": 206.0, "LAK": 202.0, "HSE06": 220.0}, {"member": "cell 5, site 153, In 20 (5 O)", "r²SCAN": 258.0, "HSE06": 276.0}, {"member": "cell 5, site 174, In 41 (5 O)", "r²SCAN": 211.0, "LAK": 209.0, "HSE06": 223.0}, {"r²SCAN": 320.0, "LAK": 315.0, "HSE06": 337.0}, {"member": "cell 6, site 162, In 40 (5 O)", "r²SCAN": 342.0, "LAK": 338.0, "HSE06": 361.0}, {"member": "cell 6, site 176, In 13 (6 O)", "r²SCAN": 108.0, "HSE06": 113.0}, {"member": "cell 6, site 78, In 35 (5 O)", "note": "Its form leaves a lasting rearrangement of the film."}, {"member": "cell 7, site 129, In 2 (4 O)", "note": "Its form leaves a lasting rearrangement of the film.", "LAK": 282.0, "HSE06": 302.0}, {"member": "cell 7, site 157, In 25 (5 O)", "note": "Its form leaves a lasting rearrangement of the film.", "r²SCAN": 288.0, "LAK": 284.0, "HSE06": 302.0}, {"member": "cell 7, site 78, In 68 (6 O)", "LAK": 172.0, "HSE06": 182.0}, {"member": "cell 7, site 91, In 9 (5 O)", "r²SCAN": 205.0, "LAK": 203.0}]}, {"quantity": "the size of ¹⁷O's C_Q at the most changed O within 4 Å at charge 0, in MHz", "methods_and_checks": ["Plane-wave PAW DFT in VASP 6.6.1, with the potentials In_d, Ga_d_GW, Zn, O and H, at 450 eV, in a periodic amorphous cell of about 72 metal atoms, made self-consistent at the one k-point (¼, ¼, ¼). Each run begins with a rough one in PBEsol, which in a charged cell gives a BRMIX warning, as it starts from neutral atoms. Every run is a single point at a structure that r²SCAN relaxed in our DFT code, in a cell that a learned potential had quenched. A defect's structure is a minimum from a search about one site. It needn't be the lowest there, nor its charge the stable one. The cell has one defect for about 100 O, and a uniform background cancels any charge. Its O are matched to the perfect film's by the least movement, which also names any vacant site, and a distance from the defect is from the nearest of that site and its H. r²SCAN and LAK are meta-GGAs, and HSE06 is a screened hybrid. A quadrupole coupling, as NMR sees it, is C_Q = eQV_zz/h, where V_zz is the largest principal value in size of the electric field gradient at the nucleus, with the atoms at rest and no spin. η is that tensor's asymmetry, from 0 to 1, and near 1 the sign of C_Q means little. The cores are frozen, so their polarisation is left out. The atoms described are any H, any hydroxyl's O, the nearest metal to any H on metal and, where electrons are trapped, the nearby metal or pair of metals whose spheres gain most s electrons in r²SCAN. Beside an H, those must also match the metals that hold the electrons in our DFT code. If that leaves no O or no metal, the most changed one is added, which is that within 4 Å whose 1s level the defect moves most, up or down. In, Ga and Zn count as bonded to O within 2.65, 2.35 and 2.5 Å, and to H within 2.45, 2.2 and 2.25, and H to O within 1.3. Against PySCF's r²SCAN with all electrons in 11 small molecules, the gradients at In, Ga and Zn were on average 10 to 12% too small with the usual potentials, and 2 to 4% with semicore ones, which free the next s and p shells. With either they were about 4% too small at O, and 3% too large at H. In four cells of amorphous InGaZnO₄, semicore potentials raised In's by 10%, Ga's by 9% and Zn's by 4%. No value here is corrected for that. In five defects' cells with the usual potentials, a cutoff of 600 eV or four k-points moved an element's in r²SCAN by under 1% on average. No larger cell was tried, and no second code has repeated a film. Against seven measured couplings of Zn, Ga and O in crystalline oxides and hydroxides, r²SCAN's median miss was 20%, which misses our bar of 15%, LAK's 20% and HSE06's 18%. r²SCAN's were 20 to 26% too small at three Ga, 43% at the one Zn, and up to 17% too large at three O. With semicore potentials, which we tried afterwards, its median miss was 18%. We found none at In or H, or in a film."], "members": [{"r²SCAN": 3.37, "LAK": 3.13, "HSE06": 3.56}, {"note": "Its form is shallow in r²SCAN, and may ionise in a larger cell. Its form relaxes to another structure in HSE06."}, {"member": "cell 2, site 152, O 112 (In3)", "note": "Its form is shallow in r²SCAN, and may ionise in a larger cell.", "r²SCAN": 3.62, "LAK": 3.43, "HSE06": 3.92}, {"member": "cell 2, site 161, O 73 (In3)", "note": "Its form is shallow in r²SCAN, and may ionise in a larger cell.", "r²SCAN": 4.22, "HSE06": 4.5}, {"member": "cell 2, site 78, O 167 (In4)", "note": "Its form is shallow in r²SCAN, and may ionise in a larger cell.", "r²SCAN": 3.88, "LAK": 3.64, "HSE06": 4.1}, {"member": "cell 3, site 100, O 81 (In3)", "note": "Its form is shallow in r²SCAN, and may ionise in a larger cell.", "r²SCAN": 5.26, "LAK": 4.83, "HSE06": 5.54}, {"member": "cell 3, site 165, O 98 (In3)", "note": "Its form is shallow in r²SCAN, and may ionise in a larger cell. Its form leaves a lasting rearrangement of the film. Its form relaxes to another structure in HSE06.", "r²SCAN": 4.61, "LAK": 4.3, "HSE06": 4.86}, {"member": "cell 3, site 75, O 108 (In4)", "note": "Its form is shallow in r²SCAN, and may ionise in a larger cell. Its form leaves a lasting rearrangement of the film.", "r²SCAN": 4.22, "LAK": 3.95, "HSE06": 4.48}, {"note": "Its form is shallow in r²SCAN, and may ionise in a larger cell.", "r²SCAN": 3.16, "LAK": 2.97, "HSE06": 3.3}, {"r²SCAN": 3.38, "LAK": 3.19, "HSE06": 3.6}, {"member": "cell 5, site 125, O 155 (In4)", "note": "Its form is shallow in r²SCAN, and may ionise in a larger cell.", "r²SCAN": 2.77, "LAK": 2.39, "HSE06": 2.89}, {"note": "Its form relaxes to another structure in HSE06.", "r²SCAN": 4.9, "LAK": 4.56, "HSE06": 5.16}, {"member": "cell 6, site 162, O 100 (In3)", "note": "Its form is shallow in r²SCAN, and may ionise in a larger cell. Its form relaxes to another structure in HSE06.", "r²SCAN": 4.45, "LAK": 4.17, "HSE06": 4.68}, {"note": "Its form is shallow in r²SCAN, and may ionise in a larger cell. Its form relaxes to another structure in HSE06.", "r²SCAN": 1.74, "LAK": 1.58, "HSE06": 1.9}, {"member": "cell 6, site 78, O 119 (In4)", "r²SCAN": 1.73, "LAK": 1.65, "HSE06": 1.85}, {"note": "Its form is shallow in r²SCAN, and may ionise in a larger cell.", "r²SCAN": 5.7, "LAK": 5.17, "HSE06": 5.97}, {"member": "cell 7, site 157, O 96 (In4)", "note": "Its form is shallow in r²SCAN, and may ionise in a larger cell. Its form leaves a lasting rearrangement of the film.", "r²SCAN": 1.86, "LAK": 1.75, "HSE06": 2.07}, {"member": "cell 7, site 78, O 96 (In4)", "note": "Its form is shallow in r²SCAN, and may ionise in a larger cell. Its form leaves a lasting rearrangement of the film.", "r²SCAN": 2.9, "LAK": 2.65, "HSE06": 3.02}, {"member": "cell 7, site 91, O 103 (In4)", "note": "Its form is shallow in r²SCAN, and may ionise in a larger cell.", "r²SCAN": 2.51, "LAK": 2.31, "HSE06": 2.63}]}, {"quantity": "the size of ¹⁷O's C_Q at the most changed O within 4 Å at charge +2, in MHz", "methods_and_checks": ["Plane-wave PAW DFT in VASP 6.6.1, with the potentials In_d, Ga_d_GW, Zn, O and H, at 450 eV, in a periodic amorphous cell of about 72 metal atoms, made self-consistent at the one k-point (¼, ¼, ¼). Each run begins with a rough one in PBEsol, which in a charged cell gives a BRMIX warning, as it starts from neutral atoms. Every run is a single point at a structure that r²SCAN relaxed in our DFT code, in a cell that a learned potential had quenched. A defect's structure is a minimum from a search about one site. It needn't be the lowest there, nor its charge the stable one. The cell has one defect for about 100 O, and a uniform background cancels any charge. Its O are matched to the perfect film's by the least movement, which also names any vacant site, and a distance from the defect is from the nearest of that site and its H. r²SCAN and LAK are meta-GGAs, and HSE06 is a screened hybrid. A quadrupole coupling, as NMR sees it, is C_Q = eQV_zz/h, where V_zz is the largest principal value in size of the electric field gradient at the nucleus, with the atoms at rest and no spin. η is that tensor's asymmetry, from 0 to 1, and near 1 the sign of C_Q means little. The cores are frozen, so their polarisation is left out. The atoms described are any H, any hydroxyl's O, the nearest metal to any H on metal and, where electrons are trapped, the nearby metal or pair of metals whose spheres gain most s electrons in r²SCAN. Beside an H, those must also match the metals that hold the electrons in our DFT code. If that leaves no O or no metal, the most changed one is added, which is that within 4 Å whose 1s level the defect moves most, up or down. In, Ga and Zn count as bonded to O within 2.65, 2.35 and 2.5 Å, and to H within 2.45, 2.2 and 2.25, and H to O within 1.3. Against PySCF's r²SCAN with all electrons in 11 small molecules, the gradients at In, Ga and Zn were on average 10 to 12% too small with the usual potentials, and 2 to 4% with semicore ones, which free the next s and p shells. With either they were about 4% too small at O, and 3% too large at H. In four cells of amorphous InGaZnO₄, semicore potentials raised In's by 10%, Ga's by 9% and Zn's by 4%. No value here is corrected for that. In five defects' cells with the usual potentials, a cutoff of 600 eV or four k-points moved an element's in r²SCAN by under 1% on average. No larger cell was tried, and no second code has repeated a film. Against seven measured couplings of Zn, Ga and O in crystalline oxides and hydroxides, r²SCAN's median miss was 20%, which misses our bar of 15%, LAK's 20% and HSE06's 18%. r²SCAN's were 20 to 26% too small at three Ga, 43% at the one Zn, and up to 17% too large at three O. With semicore potentials, which we tried afterwards, its median miss was 18%. We found none at In or H, or in a film."], "members": [{"note": "Its form leaves a lasting rearrangement of the film."}, {"r²SCAN": 4.67, "LAK": 4.24, "HSE06": 4.98}, {"member": "cell 1, site 163, O 100 (In3)", "note": "Its form leaves a lasting rearrangement of the film.", "r²SCAN": 6.19, "LAK": 5.74, "HSE06": 6.5}, {"member": "cell 1, site 90, O 73 (In4)", "note": "Its form leaves a lasting rearrangement of the film.", "LAK": 1.39, "HSE06": 1.56}, {"note": "Its form leaves a lasting rearrangement of the film.", "r²SCAN": 1.77, "LAK": 1.71, "HSE06": 1.88}, {"member": "cell 2, site 152, O 112 (In3)", "r²SCAN": 2.44, "LAK": 2.31, "HSE06": 2.54}, {"member": "cell 2, site 161, O 73 (In3)", "r²SCAN": 3.44, "LAK": 3.09, "HSE06": 3.66}, {"member": "cell 2, site 78, O 167 (In4)", "r²SCAN": 3.41, "LAK": 3.26, "HSE06": 3.6}, {"member": "cell 3, site 100, O 122 (In3)", "r²SCAN": 5.99, "LAK": 5.62, "HSE06": 6.23}, {"member": "cell 3, site 153, O 105 (In3)", "r²SCAN": 3.63, "LAK": 3.28, "HSE06": 3.89}, {"member": "cell 3, site 165, O 98 (In3)", "note": "Its form leaves a lasting rearrangement of the film.", "r²SCAN": 4.64, "LAK": 4.36, "HSE06": 4.89}, {"member": "cell 3, site 75, O 163 (In4)", "note": "Its form leaves a lasting rearrangement of the film.", "r²SCAN": 2.31, "LAK": 2.17, "HSE06": 2.44}, {"member": "cell 4, site 104, O 176 (In4)", "r²SCAN": 1.46, "LAK": 1.4, "HSE06": 1.52}, {"note": "Its form leaves a lasting rearrangement of the film. Its form relaxes to another structure in HSE06."}, {"r²SCAN": 3.27, "LAK": 2.86, "HSE06": 3.62}, {"note": "Its form lies over another that a wider search found at its site.", "r²SCAN": 2.17, "LAK": 1.99, "HSE06": 2.33}, {"member": "cell 5, site 125, O 155 (In4)", "note": "Its form lies over another that a wider search found at its site.", "r²SCAN": 3.95, "LAK": 3.66}, {"r²SCAN": 5.23, "LAK": 4.73, "HSE06": 5.57}, {"member": "cell 5, site 128, O 154 (In4)", "r²SCAN": 2.63, "LAK": 2.45, "HSE06": 2.78}, {"r²SCAN": 4.04, "LAK": 3.57, "HSE06": 4.38}, {"member": "cell 5, site 174, O 131 (In5)", "r²SCAN": 2.15, "LAK": 2.11, "HSE06": 2.18}, {"r²SCAN": 5.97, "LAK": 5.58, "HSE06": 6.22}, {"member": "cell 6, site 162, O 162 (In3)", "r²SCAN": 6.53, "LAK": 6.02, "HSE06": 6.81}, {"member": "cell 6, site 176, O 101 (In4)", "r²SCAN": 0.67, "LAK": 0.52, "HSE06": 0.81}, {"note": "Its form leaves a lasting rearrangement of the film."}, {"member": "cell 7, site 129, O 77 (In3)", "note": "Its form leaves a lasting rearrangement of the film.", "r²SCAN": 5.99, "LAK": 5.48, "HSE06": 6.32}, {"member": "cell 7, site 157, O 81 (In3)", "note": "Its form leaves a lasting rearrangement of the film.", "r²SCAN": 4.85, "LAK": 4.42, "HSE06": 5.12}, {"r²SCAN": 5.75, "LAK": 5.33, "HSE06": 6.01}, {"r²SCAN": 4.82, "HSE06": 5.15}]}]}